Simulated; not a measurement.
{"formula": "Zr2RhZn2In6", "space_group": "P4/mmm", "property": "plasma frequency and Fermi velocity", "method": {"name": "r²SCAN", "program": "The DFT code and BoltzTraP2 26.3.1", "known_error": "In our tests on 28 metals, its plasma frequencies missed the measured ones by 13% in the median and were mostly too high, most of all in the magnets Fe and FeSn, at 1.7 and 2.6 times the measured."}, "notes": ["BoltzTraP2 interpolated the bands from 243 irreducible k-points. The sums over the Fermi surface are at 300 K, without spin–orbit coupling. The plasma frequency is Drude's, unscreened. All electrons are taken to have one mean free path λ, which isn't calculated. Correlations that make electrons heavier are left out."], "structure": {"cell": {"a": 4.407, "c": 11.49}, "sites": [["Zr", "2g", 0, 0, 0.3247], ["Rh", "1a", 0, 0, 0], ["Zn", "2e", 0, 0.5, 0.5], ["In", "2h", 0.5, 0.5, 0.336], ["In", "4i", 0, 0.5, 0.1349]], "relaxed_in": "r²SCAN", "starting_structure": "a calculated one, made by putting other elements into a structure from the Materials Project or the Crystallography Open Database and relaxing it with the learned potential PET-OMat"}, "values": {"plasma_frequency_eV": 4.42, "rms_fermi_velocity_1e5_m_per_s": 6.87, "resistivity_times_mean_free_path_1e-16_ohm_m2": 19.1, "lowest_plasma_frequency_eV": 3.79, "highest_plasma_frequency_eV": 4.71, "resistivity_times_mean_free_path_along_best_axis_1e-16_ohm_m2": 17.5, "resistivity_times_mean_free_path_along_worst_axis_1e-16_ohm_m2": 23.2}, "ground_state": {"method": "r²SCAN", "program": "dft", "energy_above_hull_meV_per_atom": 13, "magnetic_order": "none"}, "notes_on_the_results": {"notes": ["The plasma frequency is 4.71 eV in the ab plane and 3.79 along c, with a root mean square of 4.42. On their own k-mesh, these sums have 0.32 states per eV and atom at the Fermi level.", "The resistivity times λ is 17.5 × 10⁻¹⁶ Ω m² in the ab plane and 23.2 along c, with a harmonic mean of 19.1."]}, "run_times": {"this_property": ["r²SCAN single point with band energies (11 atoms, 196 k-points, bands at 45 k-points): 16 s on 4 vCPUs (AMD EPYC).", "r²SCAN single point with band energies, 4 runs (11 atoms, 196 k-points): from 10 s (bands at 105 k-points) to 24 s (bands at 320 k-points) on 16 vCPUs (AMD EPYC), summing to 67 s.", "BoltzTraP2, band interpolation and Boltzmann transport, 3 runs (11 atoms, 6 bands): from 6 s (45 irreducible k-points) to 7 s (105 irreducible k-points) on 4 vCPUs (AMD EPYC), summing to 19 s.", "Together these used 20 vCPU-minutes."]}}